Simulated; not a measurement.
{"formula": "CuPt2S4", "space_group": "P2/m", "property": "orbital make-up of the electronic states", "method": {"name": "r²SCAN, with Löwdin's projections of the states", "program": "our DFT code", "known_error": "In our tests on 61 crystals, our DFT code and VASP agreed within 0.05 eV on a centre and 1 point on a share nine times in ten, but another choice of orbitals often changes a share by 10 to 60% of itself, and typically moves a centre by 0.1 eV, or by 0.3 for an early metal's d and 0.7 for a metal's p."}, "notes": ["Our DFT code projects the states on free atoms' orbitals, made orthogonal by Löwdin's method, and our own script averages over energy, so counts and shares are approximate.", "A shell's centre is the mean energy of the middle 80% of its filled states, over all its element's atoms, and its marks are the means around their 10% and 90% points. Its count includes its share of the bonds, so a formally empty shell has one too.", "Energies are from the valence-band top, and states are counted down to −12 eV, or −17 for S 3p. A shell may have gaps between its marks, so its centre is a mean and needn't be a level. Weight in a distant band can pull a mark far out, and the centre too.", "The shares of the highest filled and the lowest empty state are means over any states that are degenerate with them. Those within 0.3 eV can differ, since a flatter band nearby can outweigh that state.", "The rest of the states lies in shells that aren't named, such as most elements' outer s, or in no orbital, as between the atoms. Most metals' empty p shells aren't projected on, so their neighbours' counts and shares take in part of that weight.", "These states are calculated without spin–orbit coupling, which would split Pt 5d.", "The remaining notes are on the crystal's structure and ground state.", "r²SCAN puts Cu's and Ag's filled d levels too high, so such a compound's gap is typically 0.6 to 1.1 eV too narrow, and can close."], "values": {"filled_shells": {"Cu 3d": {"electrons_per_atom": 9.7, "centre_eV": -2.18, "lower_mark_eV": -3.8, "upper_mark_eV": -1.0}, "Pt 5d": {"electrons_per_atom": 8.4, "centre_eV": -4.24, "lower_mark_eV": -6.8, "upper_mark_eV": -1.8}, "S 3p": {"electrons_per_atom": 4.5, "centre_eV": -4.34, "lower_mark_eV": -7.1, "upper_mark_eV": -1.1}}, "shares_within_0.3_eV_of_the_valence_band_top_percent": {"S 3p": 53, "Cu 3d": 28, "Pt 5d": 15, "the rest": 4}, "shares_within_0.3_eV_of_the_conduction_band_bottom_percent": {"S 3p": 44, "Pt 5d": 35, "Cu 3d": 5, "the rest": 16}, "shares_of_the_highest_filled_state_percent": {"S 3p": 56, "Cu 3d": 28, "Pt 5d": 14, "the rest": 2}, "shares_of_the_lowest_empty_state_percent": {"Pt 5d": 38, "S 3p": 36, "Cu 3d": 6, "the rest": 20}}, "structure": {"cell": {"a": 6.231, "b": 6.931, "c": 6.417, "beta": 115.22}, "sites": [["Cu", "2m", 0.1607, 0, 0.3573], ["Pt", "1b", 0, 0.5, 0], ["Pt", "1h", 0.5, 0.5, 0.5], ["Pt", "2j", 0.5, 0.2484, 0], ["S", "2m", 0.247, 0, 0.755], ["S", "2n", 0.2367, 0.5, 0.783], ["S", "4o", 0.2833, 0.2676, 0.2308]], "relaxed_in": "r²SCAN", "starting_structure": "a calculated one from the Materials Project"}, "ground_state": {"method": "r²SCAN", "program": "our DFT code", "energy_above_hull_meV_per_atom": 0, "magnetic_order": "none"}, "run_times": {"this_property": ["Our DFT code, r²SCAN single point with density of states (14 atoms, 5×5×5 k-mesh, 800-point k-mesh for the density of states): 41 s on 16 vCPUs (AMD EPYC)."]}}